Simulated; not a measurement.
{"formula": "La2AuGa12", "space_group": "P4/nbm", "property": "relaxed structure and formation energy", "method": {"name": "r²SCAN", "program": "dft", "known_error": "On alloys and other crystals with few anions or none in our tests, it missed measured formation enthalpies by 0.05 eV per atom and volumes by 1.5% on average. Its competing phases and elements may have used any of our builds. Put on one zero, their energies agreed within 0.13 meV per atom in nine of ten, but about one magnetic run in fifty ended in another state."}, "notes": ["The values with spin–orbit coupling rest on a further run, with no atom moved. All the others leave it out.", "The hull is built from a list of measured and predicted phases of these elements, in the same method. Most of those were relaxed by a learned potential and then loosely by DFT, which in a few left the potential's cell as it was.", "In our tests the cohesive energies of 22 transition metals missed by 0.4 eV per atom on average, and a compound carries its elements' errors in proportion.", "The states at the Fermi level are averaged over about 0.1 eV.", "A label such as Ga1 counts that element's sites, in the structure's order.", "The formation energy is relative to double hcp La, fcc Au and α-Ga.", "Our list of phases has no other structure of this formula, so none was compared."], "caution": "Some of these results are doubtful; see the notes after them.", "values": {"formation_energy_eV_per_atom": -0.432, "energy_above_hull_meV_per_atom": 17, "cohesive_energy_eV_per_atom": 3.46, "band_gap_eV": 0.0, "states_at_fermi_level_per_eV_per_atom": 0.27, "unenhanced_sommerfeld_coefficient_mJ_per_K2_per_mol_of_atoms": 0.64, "density_g_per_cm3": 7.2, "volume_Å3_per_atom": 20.18, "magnetic_order": "none", "formation_energy_with_spin_orbit_eV_per_atom": -0.438, "band_gap_with_spin_orbit_eV": 0.0, "states_at_fermi_level_with_spin_orbit_per_eV_per_atom": 0.28, "dimensions_of_bonding": 3, "is_polar": false, "nearest_neighbours_Å": {"Ga–Ga": 2.45, "Au–Ga": 2.61, "La–Ga": 3.3}, "neighbours": {"La": "16 Ga at 3.30 to 3.58 Å", "Au": "8 Ga (4 at 2.61 and 4 at 2.62 Å) [cube]", "Ga1": "5 Ga (1 at 2.45 and 4 at 2.60 Å) and 4 La at 3.32 Å", "Ga2": "5 Ga (1 at 2.45 and 4 at 2.58 Å) and 4 La at 3.41 Å", "Ga3": "7 Ga (2 at 2.60, 1 at 2.78 and 4 at 3.13 Å), 2 Au at 2.61 and 2.62 Å and 2 La at 3.30 Å", "Ga4": "7 Ga (1 at 2.45, 2 at 2.58 and 4 at 3.14 Å) and 2 La at 3.35 and 3.58 Å"}, "shortest_distances_of_other_pairs_Å": {"La–Au": 3.84}, "lowest_mixture_of_other_formulas": [{"formula": "LaAuGa6", "space_group": "P4/mmm", "share_of_atoms": 0.533, "formation_energy_eV_per_atom": -0.474, "structure_is_from": "Alexandria"}, {"formula": "LaGa6", "space_group": "C2/m", "share_of_atoms": 0.467, "formation_energy_eV_per_atom": -0.419, "structure_is_from": "our own calculations"}], "energy_above_that_mixture_meV_per_atom": 17}, "structure": {"origin_choice": 2, "cell": {"a": 6.266, "c": 15.418}, "sites": [["La", "4h", 0.75, 0.25, 0.2489], ["Au", "2c", 0.75, 0.25, 0], ["Ga", "4g", 0.25, 0.25, 0.178], ["Ga", "4g", 0.25, 0.25, 0.3369], ["Ga", "8m", 0.0001, 0.9999, 0.0901], ["Ga", "8m", 0.0206, 0.9794, 0.5785]], "relaxed_in": "r²SCAN", "before_relaxation": {"source": "a calculated one from the Alexandria database", "space_group": "P4/nbm", "origin_choice": 2, "cell": {"a": 6.295, "c": 15.535}, "sites": [["La", "4h", 0.75, 0.25, 0.2471], ["Au", "2c", 0.75, 0.25, 0], ["Ga", "4g", 0.25, 0.25, 0.1845], ["Ga", "4g", 0.25, 0.25, 0.3453], ["Ga", "8m", 0.0002, 0.9998, 0.0922], ["Ga", "8m", 0.0775, 0.9225, 0.5692]]}}, "notes_on_the_results": {"notes": ["DFT reaches this structure both by itself and after a learned potential has taken the relaxation's first steps. No distortion of lower symmetry was looked for, except any that an order of spins or orbitals brings, so the crystal may be unstable against one.", "The crystal's relaxation moved far from the starting structure.", "No lower state came from starting with parallel or opposed spins."]}, "run_times": {"relaxation_and_ground_state": ["The learned potential PET-MAD, first guess at the structure, which DFT may not use (30 atoms): 12 s on 4 vCPUs (AMD EPYC).", "r²SCAN single point, 3 runs (30 atoms): from 39 s to 54 s (both of those: 16 k-points, spin-polarised) on 4 vCPUs (Intel Xeon), summing to 2.4 min.", "r²SCAN single point, 8 runs: from 23 s (30 atoms, 64 k-points, spin-polarised, light settings) to 94 s (60 atoms, 32 k-points, spin-polarised, light settings) on 16 vCPUs (Intel Xeon), summing to 5.9 min.", "r²SCAN relaxation, 2 runs (30 atoms, 8 steps): 35 s (32 k-points) and 62 s (72 k-points) on 16 vCPUs (Intel Xeon).", "r²SCAN single point with band energies (30 atoms, 100 k-points, bands at 63 k-points): 40 s on 16 vCPUs (Intel Xeon).", "r²SCAN single point with density of states (30 atoms, 36 k-points, 288-point k-mesh for the density of states): 18 s on 16 vCPUs (Intel Xeon).", "r²SCAN+SOC single point with density of states (30 atoms, 36 k-points, 288-point k-mesh for the density of states): 2.4 min on 16 vCPUs (Intel Xeon).", "Together these used 3.1 vCPU-hours."]}}